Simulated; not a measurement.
{"formula": "K2Y2ZrS6", "space_group": "C2/m", "property": "band gap", "method": {"name": "HSE06, without phonons or spin–orbit coupling, but for the values that name the coupling", "program": "dft", "known_error": "In our tests on 150 semiconductors to which it gave 1 to 4 eV, HSE06 missed the measured gap by 0.3 eV on average, and was up to about 1 eV too narrow in ionic ones."}, "notes": ["Coordinates of k are in the reciprocal axes of the conventional cell."], "values": {"band_gap_eV": 2.83, "gap_type": "indirect", "valence_top_at": "Γ", "conduction_bottom_at": "zone-boundary point k = (0, 1, 0)", "least_direct_gap_eV": 3.18, "least_direct_gap_at": "zone-boundary point k = (0, 1, 0)", "band_gap_with_spin_orbit_eV": 2.8}, "structure": {"cell": {"a": 6.783, "b": 11.664, "c": 7.738, "beta": 107.35}, "sites": [["K", "4g", 0, 0.17, 0], ["Y", "4h", 0, 0.3337, 0.5], ["Zr", "2c", 0, 0, 0.5], ["S", "4i", 0.2483, 0, 0.3029], ["S", "8j", 0.2263, 0.1589, 0.698]], "relaxed_in": "r²SCAN+rVV10", "starting_structure": "a calculated one from the Alexandria database"}, "ground_state": {"method": "r²SCAN+rVV10", "program": "dft", "energy_above_hull_meV_per_atom": 0, "band_gap_eV": 2.24, "magnetic_order": "none"}, "notes_on_the_results": {"notes": ["The gap with spin–orbit coupling is HSE06's, less the 0.03 eV that the coupling takes from the gap in r²SCAN on this structure."]}, "run_times": {"this_property": ["HSE06 single point with band energies (11 atoms, 36 k-points, bands at 3 k-points): 10 s on 16 vCPUs (AMD EPYC).", "r²SCAN single point, 2 runs (11 atoms): 6 s (32 k-points) and 16 s (180 k-points) on 4 vCPUs (Intel Xeon).", "r²SCAN single point with band energies (11 atoms, 32 k-points, bands at 76 k-points): 21 s on 16 vCPUs (Intel Xeon).", "r²SCAN single point with band energies (11 atoms, 32 k-points, bands at 10 k-points): 11 s on 4 vCPUs (Intel Xeon).", "r²SCAN+SOC single point with band energies (11 atoms, 32 k-points, with a search for the band edges over many further k-points): 14 s on 16 vCPUs (Intel Xeon).", "Together these used 14 vCPU-minutes.", "Of these, the runs added for a study of the band edges with spin–orbit coupling (methods run: r²SCAN, r²SCAN+SOC) used 12 vCPU-minutes.", "A calculation may also rest on runs that weren't added for it."]}}